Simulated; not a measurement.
{"title": "Ligand swap with a co-reactant, on α-cristobalite SiO₂(101) with 4.9 single silanols per nm²: first Ge(OMe)₄ binds at O–H and loses OMe as MeOH; and in this step Sb(SiMe₃)₃ binds to the grafted group, whose OMe leaves with one SiMe₃", "sort": "ligand swap with a co-reactant", "process": "Steps of this sort occur in a co-reactant's half-cycle of atomic layer deposition. These molecules and this surface are one of many combinations that were calculated for comparison, and need not be a working process.", "equation": "O–Ge(OMe)₃* + Sb(SiMe₃)₃ → O–Ge(OMe)₂(Sb(SiMe₃)₂)* + SiMe₃(OMe)", "notation": "A star marks what is bound to the surface. The atoms before a grafted atom count the surface's hydrogens that its ligands have taken, and it may be bonded to more. OMe is methoxo and SiMe₃ is trimethylsilyl.", "surface": "α-cristobalite SiO₂(101) with 4.9 single silanols per nm², carrying the product of O–H* + Ge(OMe)₄ → O–Ge(OMe)₃* + MeOH. Its Ge atom is bonded to one O of the face's own", "molecules": ["Ge(OMe)₄, tetramethoxygermane", "Sb(SiMe₃)₃, tris(trimethylsilyl)antimony"], "series": [{"series": "on α-cristobalite SiO₂(101) with 4.9 single silanols per nm²: first GeL₄ binds at O–H and loses L as HL; and in this step Sb(SiMe₃)₃ binds to the grafted group, whose L leaves with one SiMe₃", "what_changes": "the ligand L", "here": "OMe"}, {"series": "on α-cristobalite SiO₂(101) with 4.9 single silanols per nm²: first Ge(OMe)₄ binds at O–H and loses OMe as MeOH; and in this step a molecule binds to the grafted group, whose OMe leaves with one SiMe₃", "what_changes": "the molecule", "here": "Sb(SiMe₃)₃"}], "method": {"slab": "The slab was cut from the bulk crystal, with two sheets of tetrahedra. Its lowest layers are held at the bulk's places, and their cut bonds are capped with H. Its top was annealed with the learned potential PET-MAD-S 1.6, and r²SCAN+rVV10 then chose among several forms. The cell has r²SCAN+rVV10's own lattice constants. For this record DFT relaxed all but the 40 held atoms of the slab's 127 (GeSi₃₂C₃H₂₄O₆₇), in a periodic cell of 12.86 by 12.86 Å at 99° (1.63 nm²) that is 30 Å high.", "dft": "Plane-wave PAW DFT in our DFT code, with a cutoff of 540 eV (around which the plane waves fade out), the Γ point alone, Gaussian smearing of 0.01 eV and a dipole correction. Each gas is one molecule in a box, at the same cutoff. Structures were converged on r²SCAN+rVV10's own forces, to 0.03 eV/Å unless a doubt says otherwise, by our optimiser, in which a learned potential only chooses the next point. Each energy is then a single point with a search for lower electronic states, magnetic ones included. The values in HSE06-D3(BJ), rev-vdW-DF2, RPBE and ωB97M-V are such single points on r²SCAN+rVV10's structures, and not those methods' own minima or saddles. RPBE has no dispersion term, so can put a state that dispersion binds, as it does a large adsorbed molecule, far too high.", "search": "Paths were searched with the potential PET-MAD (PET-MAD-S 1.6, learned from r²SCAN without spin), with D3(BJ) added. From 3 choices of reacting atoms it relaxed 321 poses with the bonds half made, tried to climb from 36 of them to saddles, and drove the bonds from 20 other starts, and found 17 paths, repeats included. A second learned potential made 184 further searches for saddles and relaxed 200 poses of the adsorbed gas. 8 of the lowest paths were then tried in DFT. The record gives one that runs downhill from the gas if there is one, and otherwise the lowest, preferring those without side reactions. Each saddle has a negative curvature in DFT, and was followed down on both sides. A lower path, or another reaction altogether, may exist. Any barrier between the gas and the path's start wasn't searched for in DFT.", "zero_point_terms": "They are harmonic, from the vibrations of 13 atoms at and around the reacting bonds, with all the others held. Each is for r²SCAN+rVV10's own states, and needn't suit a method whose value is between others. None is given for a value whose free molecule isn't wholly among those atoms. ", "warnings": "The optimiser's points go through the program's interface for dynamics, which can warn of a trajectory's energy whenever the search jumps to an unrelated structure. A real change of electronic state at a given structure shows against its single point, and is then listed as a doubt."}, "known_errors": ["This sort of step hasn't been checked against measurements. Where 17 of our saddles' energies from the gas were set against experiments, mostly for small molecules on silicon and metals, r²SCAN+rVV10 was off by 0.38 eV on average (70% of their mean size), and too low in 16. On the same structures the error was 0.30 eV (55%) in rev-vdW-DF2, 0.28 eV (51%) in RPBE.", "In 97 random steps of this kind, searched with one potential, a second search with twice the tries found a path more than 0.1 eV lower, or one with no barrier, in 16, where barriers averaged 0.9 eV. Three slower ones hadn't ended, and neither search can find a mechanism that wasn't among its routes.", "On our structures, mostly of non-metals, VASP's single points repeated 133 of r²SCAN+rVV10's barriers to 0.008 eV on average (1% of their mean size), and 159 reaction energies to 0.012 eV (1%). A finer k-mesh moved such values by under 0.01 eV on average (under 1%), and by 0.17 eV at most.", "Energies are electronic ones, extrapolated to no smearing, with no zero-point, thermal or entropy terms and no spin–orbit coupling. They hold for this slab and coverage, and the slab's size wasn't varied for this case."], "reacting_bonds": {"site_and_mechanism": "through a ring of four atoms", "bonds_to_form": ["Ge112–Sb128", "Si130–O119"], "bonds_to_break": ["Sb128–Si130"], "bonds_free_to_break_or_stay": ["Ge112–O119"]}, "outcome": "One saddle was found on the path.", "values": [{"quantity": "barrier", "definition": "The energy of the saddle less that of the adsorbed complex. The path itself starts 0.38 eV above the latter, and no barrier between those two was calculated.", "eV": {"r²SCAN+rVV10": 0.74, "HSE06-D3(BJ)": 0.91, "rev-vdW-DF2": 0.72, "RPBE": 1.25, "ωB97M-V": 0.86}, "agreement": "The slab's 4 methods with dispersion span 0.19 eV, or 26% of r²SCAN+rVV10's value.", "zero_point_term_to_add_eV": {"r²SCAN+rVV10": -0.02}}, {"quantity": "saddle's energy from the gas", "definition": "The energy of the saddle less that of the reactants apart. It's negative where the saddle lies below the gas's level.", "eV": {"r²SCAN+rVV10": -0.01, "HSE06-D3(BJ)": 0.01, "rev-vdW-DF2": 0.06, "RPBE": 1.88, "ωB97M-V": 0.03}, "agreement": "The slab's 4 methods with dispersion lie on both sides of zero, and span 0.07 eV."}, {"quantity": "reverse barrier", "definition": "The energy of the saddle less that of the path's end.", "eV": {"r²SCAN+rVV10": 1.78, "HSE06-D3(BJ)": 1.85, "rev-vdW-DF2": 1.8, "RPBE": 2.46, "ωB97M-V": 1.9}, "agreement": "The slab's 4 methods with dispersion span 0.12 eV, or 7% of r²SCAN+rVV10's value.", "zero_point_term_to_add_eV": {"r²SCAN+rVV10": -0.03}}, {"quantity": "largest rise", "definition": "Each method's own largest rise from one state to a later one, between the reactants and the products, among the states that it calculated. In r²SCAN+rVV10 it's from the adsorbed complex to the saddle.", "eV": {"r²SCAN+rVV10": 0.74, "HSE06-D3(BJ)": 0.91, "rev-vdW-DF2": 0.72, "RPBE": 1.88, "ωB97M-V": 0.86}, "agreement": "The slab's 4 methods with dispersion span 0.19 eV, or 26% of r²SCAN+rVV10's value.", "zero_point_term_to_add_eV": {"r²SCAN+rVV10": -0.02}}, {"quantity": "adsorption energy", "definition": "The energy of the adsorbed complex less that of the reactants apart. It's negative where the gas binds, before it reacts. Only places near the reacting sites were searched.", "eV": {"r²SCAN+rVV10": -0.75, "HSE06-D3(BJ)": -0.91, "rev-vdW-DF2": -0.67, "RPBE": 0.62, "ωB97M-V": -0.83}, "agreement": "The slab's 4 methods with dispersion agree on the sign, and span 0.24 eV, or 32% of r²SCAN+rVV10's value. RPBE, without dispersion, has the opposite sign to r²SCAN+rVV10."}, {"quantity": "reaction energy", "definition": "The energy of the products apart less that of the reactants apart. It's negative where the step releases energy. The surface after was relaxed from this path's end, and may not be in its lowest form.", "eV": {"r²SCAN+rVV10": -1.42, "HSE06-D3(BJ)": -1.41, "rev-vdW-DF2": -1.39, "RPBE": -0.73, "ωB97M-V": -1.45}, "agreement": "The slab's 4 methods with dispersion agree on the sign, and span 0.06 eV, or 4% of r²SCAN+rVV10's value. RPBE, without dispersion, has the same sign as r²SCAN+rVV10."}, {"quantity": "reaction energy to the lowest product found", "definition": "The same equation's energy, to the lowest product of a separate search over sites and conformers, which a learned potential proposed and DFT relaxed. No path to that product was calculated. This case's series take this value. Its route or site, before it relaxed: through a ring of four atoms. In it Ge112 is bonded to O105, O114, O124 and Sb128; Sb128 is bonded to Ge112, Si156 and Si143.", "eV": {"r²SCAN+rVV10": -1.59, "HSE06-D3(BJ)": -1.57, "rev-vdW-DF2": -1.54, "RPBE": -0.75, "ωB97M-V": -1.63}, "agreement": "The slab's 4 methods with dispersion agree on the sign, and span 0.09 eV, or 6% of r²SCAN+rVV10's value. RPBE, without dispersion, has the same sign as r²SCAN+rVV10."}, {"quantity": "reaction energy before anything leaves", "definition": "The energy of the path's end less that of the reactants apart.", "eV": {"r²SCAN+rVV10": -1.79, "HSE06-D3(BJ)": -1.85, "rev-vdW-DF2": -1.75, "RPBE": -0.59, "ωB97M-V": -1.87}, "agreement": "The slab's 4 methods with dispersion agree on the sign, and span 0.12 eV, or 7% of r²SCAN+rVV10's value. RPBE, without dispersion, has the same sign as r²SCAN+rVV10."}, {"quantity": "desorption energy of what leaves", "definition": "The energy of the products apart less that of the path's end. It includes the surface's relaxation afterwards, and no barrier to it was searched for.", "eV": {"r²SCAN+rVV10": 0.37, "HSE06-D3(BJ)": 0.44, "rev-vdW-DF2": 0.35, "RPBE": -0.14, "ωB97M-V": 0.42}, "agreement": "The slab's 4 methods with dispersion agree on the sign, and span 0.09 eV, or 24% of r²SCAN+rVV10's value. RPBE, without dispersion, has the opposite sign to r²SCAN+rVV10."}], "notes": ["No rate is given, since the barrier or the vibrations that were calculated don't support one."], "states": {"about": "All of these are r²SCAN+rVV10's, unless a key names another method. An atom's number is its place in the cell, and a bonded neighbour is any atom within about 1.3 times the sum of the covalent radii, which at a saddle can be a mere contact. Energies count from the surface before the step, with any arriving gas far away. An imaginary wavenumber is from DFT's curvature along a direction that the optimiser's model gave, so its size is a lower limit. A slab's gap and edges are those of the whole thin slab at its k-points, surface states and underside included, so they aren't the material's own. Where a molecule has no bound empty level, its LUMO is a state of its box. The dipole is the whole cell's, and is positive where its positive end is on top.", "in_order": [{"state": "the surface before the step", "is": "a minimum", "lengths_Å": {"Ge112–O119": 1.74}, "bonded_neighbours_Å": {"Ge112": "O119 1.74, O105 1.75, O114 1.76, O124 1.76", "O119": "C118 1.44, Ge112 1.74"}, "bader_charges_e": {"Ge112": 2.51, "O119": -1.18}, "gap_eV": {"r²SCAN+rVV10": 5.99, "HSE06-D3(BJ)": 7.15}, "band_edges_from_the_vacuum_eV": {"r²SCAN+rVV10": {"highest_filled": -7.39, "lowest_empty": -1.39}, "HSE06-D3(BJ)": {"highest_filled": -8.27, "lowest_empty": -1.13}}, "dipole_e_Å": 0.27}, {"state": "the arriving gas", "is": "a molecule of Si₃SbC₉H₂₇", "lengths_Å": {"Sb128–Si130": 2.58}, "bonded_neighbours_Å": {"Sb128": "Si130 2.58, Si156 2.58, Si143 2.58", "Si130": "C131 1.88, C129 1.88, C132 1.88, Sb128 2.58"}, "bader_charges_e": {"Sb128": -0.41, "Si130": 2.31}, "homo_lumo_gap_eV": {"r²SCAN+rVV10": 4.91, "HSE06-D3(BJ)": 4.94}}, {"state": "the adsorbed complex", "is": "a minimum off the path, the lowest that was found with the gas whole, which may lie at another site", "energy_eV": -0.75, "lengths_Å": {"Sb128–Si130": 2.58, "C157–H111": 2.49, "H139–Si76": 2.96}, "bonded_neighbours_Å": {"Si76": "O70 1.61, O65 1.61, O100 1.62, O52 1.63", "H111": "O108 0.96", "Sb128": "Si156 2.58, Si143 2.58, Si130 2.58", "Si130": "C132 1.87, C131 1.88, C129 1.88, Sb128 2.58", "H139": "C132 1.09", "C157": "H164 1.09, H162 1.09, H163 1.10, Si156 1.88"}, "bader_charges_e": {"Si76": 3.35, "H111": 0.62, "Sb128": -0.36, "Si130": 2.33, "H139": 0.02, "C157": -0.74, "sum over the atoms from the gas": 0.06}, "gap_eV": {"r²SCAN+rVV10": 3.74, "HSE06-D3(BJ)": 4.32}, "dipole_e_Å": 0.41}, {"state": "the path's start", "is": "a minimum", "energy_eV": -0.37, "lengths_Å": {"Ge112–Sb128": 2.76, "Si130–O119": 3.13, "Sb128–Si130": 2.58, "Ge112–O119": 1.84}}, {"state": "the saddle", "is": "a saddle", "energy_eV": -0.01, "lengths_Å": {"Ge112–Sb128": 2.64, "Si130–O119": 2.1, "Sb128–Si130": 2.67, "Ge112–O119": 1.99}, "angles_deg": {"Si130–Sb128–Ge112": 83, "O119–Ge112–Sb128": 72, "Sb128–Si130–O119": 70, "Ge112–O119–Si130": 120}, "imaginary_wavenumber_per_cm": 76, "bonded_neighbours_Å": {"Ge112": "O105 1.79, O114 1.80, O124 1.88, O119 1.99, Sb128 2.64", "O119": "C118 1.42, Ge112 1.99, Si130 2.10", "Sb128": "Si156 2.58, Si143 2.59, Si130 2.67, Ge112 2.64", "Si130": "C131 1.88, C132 1.88, C129 1.92, O119 2.10, Sb128 2.67"}, "bader_charges_e": {"Ge112": 2.0, "O119": -1.28, "Sb128": -0.5, "Si130": 2.67}, "gap_eV": {"r²SCAN+rVV10": 3.98, "HSE06-D3(BJ)": 4.67}, "dipole_e_Å": 0.83}, {"state": "the path's end", "is": "a minimum", "energy_eV": -1.79, "lengths_Å": {"Ge112–Sb128": 2.59, "Si130–O119": 1.65, "Sb128–Si130": 4.62, "Ge112–O119": 4.05}, "bonded_neighbours_Å": {"Ge112": "O105 1.77, O114 1.78, O124 1.80, Sb128 2.59", "O119": "C118 1.42, Si130 1.65", "Sb128": "Ge112 2.59, Si156 2.61, Si143 2.61", "Si130": "O119 1.65, C129 1.86, C132 1.87, C131 1.87"}, "bader_charges_e": {"Ge112": 1.73, "O119": -1.43, "Sb128": -0.22, "Si130": 3.05}, "gap_eV": {"r²SCAN+rVV10": 4.1, "HSE06-D3(BJ)": 4.72}, "dipole_e_Å": 0.74}, {"state": "the surface after the step", "is": "a minimum", "lengths_Å": {"Ge112–Sb128": 2.59}, "bonded_neighbours_Å": {"Ge112": "O105 1.77, O114 1.78, O124 1.80, Sb128 2.59", "Sb128": "Ge112 2.59, Si156 2.60, Si143 2.61"}, "bader_charges_e": {"Ge112": 1.73, "Sb128": -0.25}, "gap_eV": {"r²SCAN+rVV10": 4.17, "HSE06-D3(BJ)": 4.77}, "band_edges_from_the_vacuum_eV": {"r²SCAN+rVV10": {"highest_filled": -5.61, "lowest_empty": -1.44}, "HSE06-D3(BJ)": {"highest_filled": -5.96, "lowest_empty": -1.18}}, "dipole_e_Å": 0.8}, {"state": "the leaving gas", "is": "a molecule of SiC₄H₁₂O", "lengths_Å": {"Si130–O119": 1.65}, "bonded_neighbours_Å": {"O119": "C118 1.41, Si130 1.65", "Si130": "O119 1.65, C132 1.86, C131 1.87, C129 1.87"}, "bader_charges_e": {"O119": -1.41, "Si130": 3.05}, "homo_lumo_gap_eV": {"r²SCAN+rVV10": 6.26, "HSE06-D3(BJ)": 6.7}}]}, "structures": {"about": "Positions in Å of the reacting groups and the atoms that hold them, with the vacuum along +z. The slab is periodic in its plane, so two bonded atoms may be printed a cell apart. The minima and saddles are r²SCAN+rVV10's.", "the path's start": "O105 4.85 11.79 14.31; Ge112 4.12 12.36 15.83; O114 2.34 12.00 15.68; C118 3.77 9.65 16.46; O119 4.43 10.86 16.84; H120 2.74 9.62 16.84; H121 4.33 8.82 16.91; H122 3.76 9.51 15.38; O124 3.61 14.12 15.43; Sb128 6.05 13.17 17.63; C129 7.53 11.76 20.65; Si130 6.35 11.22 19.29; C131 7.11 9.80 18.35; C132 4.69 10.80 20.05; H133 8.47 12.12 20.26; H134 7.75 10.89 21.29; H135 7.10 12.53 21.29; H136 6.55 9.59 17.44; H137 7.09 8.90 18.98; H138 8.15 10.01 18.09; H139 4.27 11.65 20.58; H140 4.82 9.99 20.77; H141 3.99 10.48 19.28; C142 8.51 11.99 15.33; Si143 8.34 13.46 16.45; C144 9.71 13.48 17.73; C145 8.23 15.10 15.57; H146 9.48 12.02 14.84; H147 8.43 11.05 15.88; H148 7.74 11.99 14.55; H149 9.57 14.26 18.49; H150 9.80 12.52 18.23; H151 10.65 13.68 17.21; H152 9.16 15.26 15.02; H153 7.42 15.11 14.85; H154 8.08 15.93 16.27; C155 6.18 16.82 18.28; Si156 5.32 15.28 18.93; C157 3.47 15.39 18.71; C158 5.74 15.07 20.74; H159 5.98 16.99 17.22; H160 5.81 17.68 18.84; H161 7.26 16.76 18.42; H162 3.09 16.29 19.20; H163 3.20 15.43 17.65; H164 2.98 14.52 19.14; H165 5.39 15.95 21.30; H166 6.82 14.98 20.90; H167 5.26 14.19 21.17", "the saddle": "O105 4.90 11.82 14.33; Ge112 4.25 12.42 15.88; O114 2.65 11.59 16.02; C118 5.10 9.62 16.23; O119 5.14 10.91 16.83; H120 4.94 8.85 16.99; H121 6.06 9.43 15.73; H122 4.30 9.56 15.50; O124 3.43 14.01 15.31; Sb128 5.75 13.42 17.80; C129 5.67 11.67 20.69; Si130 5.41 11.01 18.91; C131 6.92 9.90 18.77; C132 3.71 10.25 19.13; H133 6.63 12.20 20.80; H134 5.66 10.84 21.41; H135 4.88 12.36 20.98; H136 7.05 9.37 17.84; H137 6.88 9.18 19.59; H138 7.82 10.51 18.95; H139 3.01 11.03 19.45; H140 3.75 9.53 19.95; H141 3.29 9.77 18.25; C142 8.25 12.01 15.63; Si143 8.06 13.56 16.63; C144 9.35 13.67 17.98; C145 8.05 15.11 15.61; H146 9.22 12.04 15.12; H147 8.22 11.12 16.25; H148 7.47 11.92 14.87; H149 9.24 14.57 18.59; H150 9.32 12.80 18.65; H151 10.34 13.70 17.52; H152 9.00 15.18 15.07; H153 7.25 15.09 14.87; H154 7.93 16.01 16.22; C155 5.73 17.11 17.93; Si156 4.88 15.66 18.75; C157 3.03 15.67 18.47; C158 5.27 15.67 20.58; H159 5.59 17.13 16.85; H160 5.32 18.03 18.35; H161 6.80 17.11 18.14; H162 2.62 16.64 18.77; H163 2.78 15.50 17.42; H164 2.54 14.90 19.06; H165 4.91 16.61 21.02; H166 6.34 15.61 20.77; H167 4.79 14.85 21.11", "the path's end": "O105 4.89 11.73 14.28; Ge112 4.19 12.37 15.78; O114 2.74 11.35 15.89; C118 4.09 8.48 16.65; O119 3.61 8.97 17.90; H120 4.07 7.39 16.60; H121 5.12 8.81 16.48; H122 3.47 8.88 15.86; O124 3.40 13.95 15.42; Sb128 5.83 12.19 17.77; C129 3.45 9.48 20.63; Si130 4.00 8.25 19.33; C131 5.84 7.93 19.44; C132 3.09 6.63 19.51; H133 3.98 10.42 20.50; H134 3.64 9.11 21.64; H135 2.38 9.68 20.54; H136 6.16 7.22 18.68; H137 6.10 7.51 20.42; H138 6.41 8.85 19.31; H139 2.01 6.78 19.47; H140 3.33 6.14 20.46; H141 3.36 5.94 18.71; C142 8.46 11.75 15.34; Si143 7.97 13.08 16.55; C144 9.23 13.19 17.94; C145 7.82 14.73 15.70; H146 9.44 11.99 14.92; H147 8.53 10.77 15.82; H148 7.75 11.68 14.52; H149 8.95 13.93 18.69; H150 9.37 12.23 18.44; H151 10.19 13.49 17.51; H152 8.78 14.94 15.22; H153 7.06 14.72 14.92; H154 7.59 15.54 16.39; C155 6.00 15.87 18.78; Si156 5.06 14.28 19.13; C157 3.22 14.56 18.90; C158 5.40 13.78 20.90; H159 5.78 16.28 17.79; H160 5.70 16.61 19.52; H161 7.08 15.73 18.86; H162 2.90 15.41 19.51; H163 2.96 14.77 17.86; H164 2.65 13.68 19.22; H165 5.09 14.58 21.58; H166 6.46 13.60 21.07; H167 4.86 12.88 21.17"}, "run_times": ["search for the lowest product with the learned potential PET-MAD and D3(BJ), 2 runs (133 to 167 atoms): 560 to 959 s each on 16 vCPUs (AMD EPYC).", "first guesses at the step's saddles with the learned potential PET-MAD and D3(BJ), 2 runs (133 to 167 atoms): 660 to 720 s each on 16 vCPUs (AMD EPYC, Intel Xeon).", "relaxations with a learned potential, and not DFT, 3 runs (127 to 167 atoms): 48 to 63 s each on one shared H100.", "checks of the proposed structures with the learned potential PET-MAD and D3(BJ), 3 runs (133 to 167 atoms): 53 to 1,883 s each on 8 vCPUs (AMD EPYC, Intel Xeon).", "r²SCAN+rVV10 relaxation in our DFT code, with the learned potential PET-MAD choosing the steps, 15 runs (112 to 167 atoms): 32 to 236 s each on 16 vCPUs (AMD EPYC, Intel Xeon).", "r²SCAN+rVV10 single point in our DFT code, with a search for lower electronic states, 18 runs (112 to 167 atoms): 43 to 240 s each on 16 vCPUs (AMD EPYC, AMD EPYC 9755, Intel Xeon).", "r²SCAN+rVV10 relaxation of a molecule in our DFT code, with the learned potential PET-MAD choosing the steps, 2 runs (18 to 21 atoms): 27 to 83 s each on 8 vCPUs (AMD EPYC, Intel Xeon).", "r²SCAN+rVV10 single point of a molecule in our DFT code, with a search for lower electronic states, 2 runs (18 to 21 atoms): 39 to 80 s each on 8 vCPUs (AMD EPYC, AMD EPYC 9755).", "search for the step's paths with the learned potential PET-MAD and D3(BJ) (167 atoms): 15,503 s on 16 vCPUs (AMD EPYC).", "searches for saddles and their ends with a learned potential, and not DFT, 3 runs (167 atoms): 57 to 414 s each on one shared H100.", "turning groups about their bonds, with no energies: 4 s on 4 vCPUs (AMD EPYC).", "r²SCAN+rVV10 relaxation of a molecule in our DFT code, with the learned potential PET-MAD choosing the steps (40 atoms): 32 s on 16 vCPUs (AMD EPYC).", "r²SCAN+rVV10 single point of a molecule in our DFT code, with a search for lower electronic states (40 atoms): 91 s on 16 vCPUs (Intel Xeon).", "r²SCAN+rVV10 search for saddles and their ends in our DFT code, with the learned potential PET-MAD choosing the steps (167 atoms): 2,200 s on 16 vCPUs (Intel Xeon).", "rev-vdW-DF2 single point in our DFT code, with a search for lower electronic states, 2 runs (127 to 149 atoms): 75 to 164 s each on 16 vCPUs (Intel Xeon).", "RPBE single point in our DFT code, with a search for lower electronic states, 2 runs (127 to 149 atoms): 53 to 64 s each on 16 vCPUs (Intel Xeon).", "HSE06-D3(BJ) single point in our DFT code, with a search for lower electronic states, 2 runs (127 to 149 atoms): 16 to 17 s each on one H100.", "ωB97M-V single point in our DFT code, with a search for lower electronic states, 2 runs (127 to 149 atoms): 31 to 32 s each on one H100.", "rev-vdW-DF2 single point of a molecule in our DFT code, with a search for lower electronic states (40 atoms): 25 s on 16 vCPUs (AMD EPYC).", "RPBE single point of a molecule in our DFT code, with a search for lower electronic states (40 atoms): 51 s on 16 vCPUs (Intel Xeon).", "HSE06-D3(BJ) single point of a molecule in our DFT code, with a search for lower electronic states (40 atoms): 102 s on 16 vCPUs (AMD EPYC).", "ωB97M-V single point of a molecule in our DFT code, with a search for lower electronic states (40 atoms): 185 s on 16 vCPUs (AMD EPYC).", "rev-vdW-DF2 single point of a molecule in our DFT code, with a search for lower electronic states (18 atoms): 28 s on 8 vCPUs (Intel Xeon).", "RPBE single point of a molecule in our DFT code, with a search for lower electronic states (18 atoms): 22 s on 8 vCPUs (AMD EPYC 9755).", "HSE06-D3(BJ) single point of a molecule in our DFT code, with a search for lower electronic states (18 atoms): 69 s on 8 vCPUs (AMD EPYC 9755).", "ωB97M-V single point of a molecule in our DFT code, with a search for lower electronic states (18 atoms): 121 s on 8 vCPUs (Intel Xeon).", "rev-vdW-DF2 single points on 4 structures in our DFT code, with a search for lower electronic states (167 atoms): 505 s on 16 vCPUs (AMD EPYC).", "RPBE single points on 4 structures in our DFT code, with a search for lower electronic states (167 atoms): 322 s on 16 vCPUs (Intel Xeon).", "HSE06-D3(BJ) single points on 4 structures in our DFT code, with a search for lower electronic states (167 atoms): 63 s on one H100.", "ωB97M-V single points on 4 structures in our DFT code, with a search for lower electronic states (167 atoms): 141 s on one H100.", "r²SCAN+rVV10 force constants by finite differences in our DFT code, 6 runs (40 to 167 atoms): 293 to 1,826 s each on 16 vCPUs (AMD EPYC, Intel Xeon).", "r²SCAN+rVV10 force constants by finite differences in our DFT code (18 atoms): 215 s on 8 vCPUs (Intel Xeon)."]}